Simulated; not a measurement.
{"film": "hydrogenated amorphous silicon, with 10% H", "guest": "In", "method": "Plane-wave PAW DFT in our DFT code, at Γ, in fixed periodic cells with one added atom of the guest. Many starts were proposed by a learned potential, and r²SCAN found every structure here, with a cutoff of 330 eV, coarse grids and a held total spin. Energies are single points at those structures, with a free spin and the program's search for lower electronic states, in r²SCAN, r²SCAN+rVV10 and PBEsol at 570 eV, and in HSE06 and DD-PBE0 at 510 eV. (The cutoffs are smooth, and the program's warnings quote their upper ends, 10% higher.) Another method may prefer another site, spin or path than r²SCAN's. DD-PBE0 is PBE0 with 1/ε∞ of exact exchange, here 0.09. A full shell with a wide gap was tested for a magnetic state only in r²SCAN. There is no spin–orbit coupling, and no thermal or zero-point term. A cell's highest filled and lowest empty Kohn–Sham levels are given where they lie at the guest, shifted for its images, which can put them outside the gap.", "cells": "The film is modelled by 6 periodic cells, with no surface, which were chosen from 20 for a low energy, a wide gap and few dangling bonds. First learned NEP potentials quenched them from the melt at a median rate of about 20 K/ps and a chosen density, with springs against gas molecules, and the learned PET-MAD-S 1.6 annealed those. r²SCAN, in an earlier build of our DFT code, then aged each by keeping whichever of over 100 local disturbances lowered it, and r²SCAN+rVV10 relaxed it to zero stress. This record uses 3 of them.", "check_against_measurements": "We found no measured energy of solution or charge level to check these against. Ten ions' bonds in silica, two silicate glasses and As₂Se₃ were a mean of 3.7% from those in X-ray absorption, and mostly too long, which missed our mark of 3%. The measured ions have compensating charges nearby, which these lack, and six are in a glass of another composition.", "known_errors": "Cells scatter by a median 0.14 eV, and in 10 trials another seed's first search moved the stablest energy by a mean of 0.15 eV (each about 6% of a typical one), and at worst by 0.65 eV. In cells four times as large, 9 energies at charge +1 moved by a mean of 0.02 eV (about 1%), 16 at +2 by 0.10 eV (2%), and 10 at higher charges by 0.25 eV (5%), and at worst by 0.53 eV. About a tenth of charged sites have a potential that is centred away from the guest, and can be further off. VASP's r²SCAN, at the same structures, differed from 21 energies of solution by a mean of 0.04 eV (1.5%). A search twice as hard found a site over 0.1 eV lower for 16 of 81 charges, and ended that much higher for 3. Real films have rarer and deeper sites, and other defects, than a few small cells do, and their density may differ.", "film_alone": {"atoms_in_a_cell": {"H": 12, "Si": 108}, "density_g_per_cm3": 2.16, "r²SCAN_permittivity_at_Γ_as_a_median_of_three_cells": {"static": 11.52, "optical": 11.04}, "gap_at_Γ_eV": {"r²SCAN": 1.27, "r²SCAN+rVV10": 1.26, "PBEsol": 1.04, "HSE06": 1.65, "DD-PBE0": 1.51}}, "definitions": "An energy of solution is that of moving one atom from its own crystal (tetragonal In, relaxed in each semilocal method on a dense mesh), or from the vacuum, to the lowest site found in a cell. Any electrons go to or from the middle of that method's gap. A real contact sets another Fermi level, and each eV higher adds the charge × 1 eV, so a negative energy needn't mean that the metal dissolves. A charge is the whole cell's, and needn't be the guest's oxidation state. Its images are corrected by Kumagai and Oba's scheme. Charges from 0 to +3 were tried. A learned potential relaxed over 100 starts in a cell, in its voids and its bonds, and at each charge r²SCAN relaxed the lowest few and some others. The guest replaces no atom, so a slow reaction with the film could end lower. A charge has values only if r²SCAN leaves no loose electron, hole or spin in the film in at least half of the cells, though the film's own bonds may take up or give a pair of electrons. A level under 0 or over the gap lies in a band. Two of the film's atoms count as bonded up to 0.33 Å over their covalent radii's sum, unless both are Si, Ge, B or P and they share two or more N, O or C neighbours. A bond is listed as broken or made only if their distance also changes by over 0.5 Å, and a metal's contacts with metals, Si or Ge aren't listed.", "stablest_charge_at_mid-gap": {"r²SCAN": "+1", "r²SCAN+rVV10": "+1", "PBEsol": "+1", "HSE06": "+1", "DD-PBE0": "+1"}, "its_mean_energy_of_solution_eV": {"from_its_crystal": {"r²SCAN": -0.19, "r²SCAN+rVV10": -0.31, "PBEsol": -0.23}, "from_the_free_atom": {"r²SCAN": -2.59, "r²SCAN+rVV10": -2.96, "PBEsol": -2.95, "HSE06": -2.42, "DD-PBE0": -2.36}}, "references'_moments_μB": {"the_free_atom": 1.0}, "mean_charge_levels_over_the_valence_edge_eV": {"r²SCAN": {"+3/+1": -0.31}, "r²SCAN+rVV10": {"+3/+1": -0.3}, "PBEsol": {"+3/+1": -0.29}, "HSE06": {"+3/+1": -0.17}, "DD-PBE0": {"+3/+1": -0.15}}, "methods_agree_on": {"the_stablest_charge": true, "the_sign_from_its_crystal": true, "the_sign_from_the_free_atom": true}, "by_charge": {"+1": {"mean_from_its_crystal_eV": {"r²SCAN": -0.19, "r²SCAN+rVV10": -0.31, "PBEsol": -0.23}, "mean_from_the_free_atom_eV": {"r²SCAN": -2.59, "r²SCAN+rVV10": -2.96, "PBEsol": -2.95, "HSE06": -2.42, "DD-PBE0": -2.36}, "r²SCAN_lowest_sites": {"cell 1": {"from_its_crystal_eV": -0.04, "charge_correction_in_that_eV": 0.11, "film's_bonds_changed": {"broken": {"Si–Si": 11}, "made": {"Si–Si": 8}}, "neighbours_Å": "Si 2.60, Si 2.67, Si 2.71, Si 2.79, Si 2.87", "cell's_moment_μB": 0, "atoms_within_3.6_Å_of_the_guest_xyz": "Si 1.84 -1.73 0.62; Si -0.48 1.01 2.42; Si 0.75 -0.18 -2.60; Si -1.51 -2.27 -0.60; Si -2.70 -0.37 -0.91; Si -1.16 3.17 -0.79; Si -2.24 1.52 -2.29"}, "cell 2": {"from_its_crystal_eV": 0.52, "charge_correction_in_that_eV": 0.13, "film's_bonds_changed": "none", "neighbours_Å": "Si 2.92, Si 2.96, Si 3.09", "cell's_moment_μB": 0, "atoms_within_3.6_Å_of_the_guest_xyz": "Si -1.35 -0.36 2.56; Si 1.14 1.21 -2.45; Si 1.61 2.30 1.31; Si 1.45 -2.71 -0.96; Si 0.96 -1.26 -2.81; Si -2.41 1.56 1.64; Si -1.64 -2.47 1.56; Si -0.70 3.14 1.17; Si 3.27 0.42 1.00; Si -0.98 2.19 -2.59; Si 1.99 2.81 -0.94; Si 2.95 -1.90 0.65"}, "cell 3": {"from_its_crystal_eV": -1.05, "charge_correction_in_that_eV": 0.1, "film's_bonds_changed": {"broken": {"Si–Si": 5}, "made": {"Si–Si": 4}}, "neighbours_Å": "Si 2.60, Si 2.63, Si 2.64", "cell's_moment_μB": 0, "atoms_within_3.6_Å_of_the_guest_xyz": "Si 2.32 0.06 -1.17; Si -0.85 -1.80 1.72; Si -1.73 1.35 -1.46; Si 0.60 2.98 1.10"}}}, "+2": {"mean_from_its_crystal_eV": {"r²SCAN": 1.07, "r²SCAN+rVV10": 0.93, "PBEsol": 0.92}, "mean_from_the_free_atom_eV": {"r²SCAN": -1.33, "r²SCAN+rVV10": -1.71, "PBEsol": -1.8, "HSE06": -1.09, "DD-PBE0": -1.14}, "r²SCAN_lowest_sites": {"cell 1": {"from_its_crystal_eV": 0.77, "charge_correction_in_that_eV": 0.46, "film's_bonds_changed": {"broken": {"Si–Si": 2}, "made": {"Si–Si": 1}}, "neighbours_Å": "Si 2.66, Si 2.68, Si 2.83, Si 2.85, Si 3.11", "cell's_moment_μB": 1.0, "guest's_Hirshfeld_moment_μB": 0.07, "atoms_within_3.6_Å_of_the_guest_xyz": "Si 0.66 1.49 2.10; Si 0.05 -1.63 -2.13; Si -2.78 0.02 0.50; Si -1.54 -1.84 1.53; Si -2.20 2.12 -0.58; Si -1.09 1.86 -2.62; Si 2.67 0.28 2.12"}, "cell 2": {"from_its_crystal_eV": 1.11, "charge_correction_in_that_eV": 0.38, "film's_bonds_changed": {"broken": {"Si–Si": 1}, "made": {"Si–Si": 1}}, "neighbours_Å": "Si 2.70, Si 2.87, Si 3.02, Si 3.06", "cell's_moment_μB": 1.0, "guest's_Hirshfeld_moment_μB": 0.16, "atoms_within_3.6_Å_of_the_guest_xyz": "Si 1.95 0.66 1.74; Si 0.30 -2.83 -0.36; Si -0.84 -2.37 1.67; Si -1.09 2.66 -1.06; Si -2.41 -0.53 1.96; Si 2.94 1.55 -0.16; Si -2.21 0.95 -2.32; Si 1.29 2.99 -1.08; Si -1.82 1.74 2.50; Si 0.52 2.36 2.60; Si 2.67 -2.34 -0.44"}, "cell 3": {"from_its_crystal_eV": 1.33, "charge_correction_in_that_eV": 0.46, "film's_bonds_changed": "none", "neighbours_Å": "Si 3.01, Si 3.02", "cell's_moment_μB": 1.0, "atoms_within_3.6_Å_of_the_guest_xyz": "H -1.91 1.59 -0.74; H -2.58 -0.01 1.44; Si -0.21 1.78 2.42; Si 2.04 0.82 -2.07; H -1.26 -2.99 0.29; H 0.94 -2.92 1.29; Si 3.10 -0.62 1.51; Si 3.38 1.00 -0.15; Si 1.78 0.59 3.01"}}}, "+3": {"mean_from_its_crystal_eV": {"r²SCAN": 1.7, "r²SCAN+rVV10": 1.56, "PBEsol": 1.4}, "mean_from_the_free_atom_eV": {"r²SCAN": -0.7, "r²SCAN+rVV10": -1.09, "PBEsol": -1.33, "HSE06": -0.43, "DD-PBE0": -0.54}, "r²SCAN_lowest_sites": {"cell 1": {"from_its_crystal_eV": 1.8, "charge_correction_in_that_eV": 0.99, "film's_bonds_changed": {"broken": {"Si–Si": 2}, "made": {"Si–Si": 1}}, "neighbours_Å": "Si 2.70, Si 2.71, Si 2.99, Si 3.00, Si 3.00", "cell's_moment_μB": 0, "atoms_within_3.6_Å_of_the_guest_xyz": "Si -0.16 -2.03 -1.77; Si 0.43 1.08 2.45; Si -1.34 1.44 -2.25; Si -2.43 1.75 -0.19; Si -2.82 -0.38 0.94; Si 0.84 2.38 -1.96; Si 2.82 1.81 -0.78; Si 2.44 -0.14 2.49; Si 3.50 -0.17 0.34; Si -1.80 -2.31 2.06"}, "cell 2": {"from_its_crystal_eV": 2.05, "charge_correction_in_that_eV": 0.84, "film's_bonds_changed": {"broken": {"Si–Si": 1}, "made": {"Si–Si": 1}}, "neighbours_Å": "Si 2.71, Si 2.91, Si 3.00, Si 3.02, Si 3.06", "cell's_moment_μB": 0, "atoms_within_3.6_Å_of_the_guest_xyz": "Si 2.05 0.68 1.64; Si 0.35 -2.85 -0.48; Si -0.81 -2.44 1.55; Si -1.06 2.58 -1.16; Si -2.37 -0.59 1.85; Si -2.16 0.86 -2.43; Si 2.99 1.51 -0.32; Si -1.78 1.69 2.40; Si 1.32 2.94 -1.19; Si 0.56 2.32 2.50"}, "cell 3": {"from_its_crystal_eV": 1.25, "charge_correction_in_that_eV": 0.95, "film's_bonds_changed": {"broken": {"Si–Si": 2}, "made": {"Si–Si": 1}}, "neighbours_Å": "Si 2.61, Si 2.63, Si 2.80", "cell's_moment_μB": 0, "atoms_within_3.6_Å_of_the_guest_xyz": "Si -1.60 1.02 -1.79; Si 2.24 -0.68 -1.19; H -1.82 -1.17 1.65; Si 0.58 0.57 2.68; H -0.36 1.38 -2.57; Si -1.76 -0.10 2.71; Si 1.08 2.69 1.43"}}}}, "charges_with_no_value": {"0": "In r²SCAN much of the spin lies in the film, away from the guest, in most or all of the cells."}, "doubts": ["Some of these results are doubtful; see the notes after them."], "notes_on_the_results": {"doubts": ["The search found the cell lower at mid-gap at charge 0, which has no value.", "At charge +1, the cells' sites rank quite differently in PBEsol than in r²SCAN, so the mean there is probably too high, and its levels unsure.", "At charge +2 in cell 3, in r²SCAN, r²SCAN+rVV10, PBEsol, HSE06 and DD-PBE0, a hole lies in the film, or in a new bond between its anions.", "At charge +2 in cell 3, the film ends 1.05 eV lower in r²SCAN once the guest is taken out again, and that gain isn't counted.", "At charge +3 in cell 2, the program questions the state or energy in DD-PBE0 (gap_may_close).", "At charge +3 in cell 3, in r²SCAN, r²SCAN+rVV10, PBEsol, HSE06 and DD-PBE0, a hole lies in the film, or in a new bond between its anions."]}, "run_times": ["the guest's starting places, by geometry alone, 3 runs: 12 s each on 4 vCPUs (Intel Xeon).", "relaxations with a learned potential, and not DFT, 24 runs (121 atoms): 4 to 16 s each on one shared H100.", "relaxations at each charge, in r²SCAN at the searches' cutoff, in our DFT code, 3 runs (121 atoms): 1,330 to 2,448 s each on 8 vCPUs (AMD EPYC).", "single points in r²SCAN, then r²SCAN+rVV10, then PBEsol, with the search for lower states, in our DFT code, 12 runs (120 to 121 atoms): 88 to 619 s each on 8 vCPUs (AMD EPYC, Intel Xeon).", "single points in HSE06, then DD-PBE0, with the search for lower states, in our DFT code, 3 runs (120 atoms): 24 to 35 s each on one H200.", "relaxations at each charge, in r²SCAN at the searches' cutoff, in our DFT code (121 atoms): 1,167 s on 4 vCPUs (Intel Xeon).", "relaxations of the film with the guest taken out, in r²SCAN at the searches' cutoff, in our DFT code, 3 runs (120 atoms): 3,046 to 6,720 s each on 4 vCPUs (Intel Xeon).", "single points in r²SCAN, with the search for lower states, in our DFT code, 3 runs (120 atoms): 344 to 970 s each on 8 vCPUs (Intel Xeon).", "single points in HSE06, then DD-PBE0, with the search for lower states, in our DFT code, 9 runs (121 atoms): 25 to 50 s each on one H100.", "the free atom in r²SCAN, in our DFT code (1 atoms): 252 s on 8 vCPUs (AMD EPYC).", "the free atom in r²SCAN+rVV10, in our DFT code (1 atoms): 210 s on 8 vCPUs (AMD EPYC).", "the free atom in PBEsol, in our DFT code (1 atoms): 164 s on 8 vCPUs (AMD EPYC).", "the free atom in HSE06, in our DFT code (1 atoms): 143 s on 8 vCPUs (AMD EPYC).", "the free atom in DD-PBE0, in our DFT code (1 atoms): 935 s on 8 vCPUs (Intel Xeon).", "the guest's own crystal, relaxed in r²SCAN, in our DFT code (1 atoms): 46 s on 8 vCPUs (AMD EPYC).", "the guest's own crystal, relaxed in r²SCAN+rVV10, in our DFT code (1 atoms): 32 s on 8 vCPUs (AMD EPYC).", "the guest's own crystal, relaxed in PBEsol, in our DFT code (1 atoms): 26 s on 8 vCPUs (AMD EPYC)."]}